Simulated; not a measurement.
{"material": "amorphous Ge₀.₉In₀.₁O₁.₉₅ on InGaP₂", "family": "amorphous insulators on silicon, germanium and other cubic channels", "design": {"channel": "InGaP2", "host": "Ge", "guest": "In", "share": 0.1, "nitrogen": 0}, "what": "one periodic stack of amorphous Ge₀.₉In₀.₁O₁.₉₅ and InGaP₂(001), with two interfaces", "formula": "Ga24In28Ge41O100P40", "method": "A stack is periodic, with two abrupt interfaces on InGaP₂(001), and has no native oxide, interlayer, hydrogen or fixed charge. Both of the channel's faces end in Ga and In. The insulator has just enough extra anions to take the electrons of the faces' cut bonds. The channel is an unstrained, ordered cell of eight atoms, and not a random alloy. The insulator was melted and quenched between the faces by the learned potential PET-MAD, with every mass set to 25 u, under restraints that keep the channel whole, its back bonds free of anions, the anions apart and the film unpolarised. Then r²SCAN relaxed it for up to about eight steps at one k-point, with the channel's inner planes held, and lined up the two sides by the potentials at their atoms. The insulator's edges are medians over 6 cells of the glass alone, which PET-MAD quenched and r²SCAN relaxed. They are from PBE0 with 1/ε∞ of exact exchange, in one snapshot of PET-MAD's zero-point and 300 K vibrations. The channel's edges are HSE06's at r²SCAN's lattice, with the valence edge raised as spin–orbit coupling raises r²SCAN's. The code is our DFT code, but for the channel's lattice and spin–orbit shift and the glass's ε∞, which are VASP's.", "check_against_measurements": {"summary": "This method failed its check, against internal photoemission from one group on 12 channels and photoemission from seven groups on silicon. Between channels, a change in the insulator's conduction edge over the channel's valence edge was 0.68 eV off (root mean square), where 0.5 was allowed and predicting no change gives 0.70. A change of insulator was 0.69 eV off for electrons, against 0.64, and 0.87 for holes, against 0.92. Without silica, both were about twice as far off as predicting no change. Against internal photoemission, the conduction edges of insulators other than silica lay 0.5 eV too low on silicon, on average, and 0.5 eV too high on germanium. Barriers for holes were 0.7 eV too high on average, and Al₂O₃'s and HfO₂'s on silicon 0.9 to 2.3 eV too high. Nine of the alloy channels weren't compared, SiGe among them. The channel's gap, which the barrier for electrons subtracts, is unchecked, as are the density, the permittivity and the bonds.", "properties": {}}, "caveats": ["The potential feels no long-range field, and it sets where the ions near the interface end up, and so the interface's dipole. Melting eight pairs again in r²SCAN moved their mean barriers by up to 0.7 eV, and the standard errors leave that out.", "A stack has a gap if r²SCAN gives it over 0.3 eV at its one k-point. The others are averaged in, and the mean is unsound if they are the majority.", "By our own rule, a cell is partly crystallised if its cations' strongest Bragg peak is over half a perfect crystal's. Glassy ones have 0.15 to 0.4 of it, and some lie between.", "The hybrid's gaps of these glasses can miss those of real films by about 2 eV either way. Silica's is 9.9 eV against a measured 8.9 (Afanas'ev and Stesmans, 2000)."], "this_stack": {"electron_barrier_ev": 0.952, "hole_barrier_ev": 3.578, "r2scan_gap_at_one_k_point_ev": 1.423}, "mean_of_all_stacks": {"electron_barrier_ev": 0.846, "hole_barrier_ev": 3.683, "percent_with_a_gap": 70.0}, "partly_crystallised": false, "strongest_bragg_peak_of_the_cations": 0.151, "mean_atom_of_the_channel_faces": {"bonds_to_insulator_anions": 2.625, "bonds_to_insulator_cations": 0.188, "bonds_along_the_face": 0.0, "share_with_under_four_bonds": 0.0}, "largest_force_left_ev_angstrom": 0.085, "quench_ps": 14.1, "structure_from_learned_potential": {"lattice_angstrom": [[11.355, 0.0, 0.0], [0.0, 11.355, 0.0], [0.0, 0.0, 32.244]], "sites_fractional": [["Ga", 0.9927, 0.9907, 0.434], ["In", 0.2297, 0.1932, 0.4547], ["Ga", 0.0039, 0.4984, 0.4276], ["In", 0.2403, 0.7223, 0.4305], ["Ga", 0.4499, 0.9724, 0.4554], ["In", 0.7672, 0.2667, 0.4484], ["Ga", 0.5412, 0.5256, 0.4409], ["In", 0.774, 0.7614, 0.4398], ["P", 0.1255, 0.3562, 0.3988], ["P", 0.3809, 0.1175, 0.4013], ["P", 0.1086, 0.8653, 0.3926], ["P", 0.402, 0.6189, 0.3955], ["P", 0.6196, 0.3703, 0.3991], ["P", 0.8874, 0.1361, 0.3962], ["P", 0.6082, 0.8758, 0.4024], ["P", 0.8864, 0.6302, 0.3893], ["Ga", 0.0036, 0.2514, 0.3518], ["In", 0.2497, 0.0002, 0.353], ["Ga", 0.9984, 0.75, 0.3476], ["In", 0.2511, 0.4917, 0.3538], ["Ga", 0.4976, 0.2478, 0.3551], ["In", 0.7452, 0.0012, 0.356], ["Ga", 0.5081, 0.7554, 0.353], ["In", 0.7459, 0.4964, 0.3517], ["P", 0.1144, 0.125, 0.3081], ["P", 0.3856, 0.375, 0.3081], ["P", 0.1144, 0.625, 0.3081], ["P", 0.3856, 0.875, 0.3081], ["P", 0.6144, 0.125, 0.3081], ["P", 0.8856, 0.375, 0.3081], ["P", 0.6144, 0.625, 0.3081], ["P", 0.8856, 0.875, 0.3081], ["Ga", 0.0, 0.0, 0.2641], ["In", 0.25, 0.25, 0.2641], ["Ga", 0.0, 0.5, 0.2641], ["In", 0.25, 0.75, 0.2641], ["Ga", 0.5, 0.0, 0.2641], ["In", 0.75, 0.25, 0.2641], ["Ga", 0.5, 0.5, 0.2641], ["In", 0.75, 0.75, 0.2641], ["P", 0.1144, 0.375, 0.2201], ["P", 0.3856, 0.125, 0.2201], ["P", 0.1144, 0.875, 0.2201], ["P", 0.3856, 0.625, 0.2201], ["P", 0.6144, 0.375, 0.2201], ["P", 0.8856, 0.125, 0.2201], ["P", 0.6144, 0.875, 0.2201], ["P", 0.8856, 0.625, 0.2201], ["Ga", 0.0, 0.25, 0.1761], ["In", 0.25, 0.0, 0.1761], ["Ga", 0.0, 0.75, 0.1761], ["In", 0.25, 0.5, 0.1761], ["Ga", 0.5, 0.25, 0.1761], ["In", 0.75, 0.0, 0.1761], ["Ga", 0.5, 0.75, 0.1761], ["In", 0.75, 0.5, 0.1761], ["P", 0.1144, 0.125, 0.1321], ["P", 0.3856, 0.375, 0.1321], ["P", 0.1144, 0.625, 0.1321], ["P", 0.3856, 0.875, 0.1321], ["P", 0.6144, 0.125, 0.1321], ["P", 0.8856, 0.375, 0.1321], ["P", 0.6144, 0.625, 0.1321], ["P", 0.8856, 0.875, 0.1321], ["Ga", 0.0051, 0.9948, 0.087], ["In", 0.2524, 0.2475, 0.0859], ["Ga", 0.0042, 0.5019, 0.0871], ["In", 0.2459, 0.755, 0.0881], ["Ga", 0.4979, 0.0049, 0.0865], ["In", 0.7499, 0.2507, 0.0882], ["Ga", 0.4935, 0.5089, 0.091], ["In", 0.7565, 0.7508, 0.0867], ["P", 0.1232, 0.3825, 0.0429], ["P", 0.3883, 0.1306, 0.0356], ["P", 0.1294, 0.8798, 0.0379], ["P", 0.3793, 0.629, 0.0456], ["P", 0.6058, 0.3844, 0.0532], ["P", 0.8927, 0.1217, 0.0461], ["P", 0.6217, 0.8828, 0.0439], ["P", 0.9022, 0.635, 0.0394], ["Ga", 0.9908, 0.2654, 0.0048], ["In", 0.2686, 0.9979, 0.9867], ["Ga", 0.0461, 0.7333, 0.9931], ["In", 0.2725, 0.4904, 0.9951], ["Ga", 0.506, 0.2719, 0.9948], ["In", 0.7298, 0.0366, 0.0013], ["Ga", 0.5035, 0.7504, 0.0057], ["In", 0.7466, 0.5053, 0.0117], ["Ge", 0.3645, 0.2981, 0.5695], ["O", 0.6811, 0.1143, 0.4707], ["O", 0.2969, 0.159, 0.5745], ["O", 0.0452, 0.4002, 0.6986], ["O", 0.5721, 0.1677, 0.7907], ["O", 0.0231, 0.5692, 0.8208], ["O", 0.3909, 0.5979, 0.9361], ["Ge", 0.4232, 0.1781, 0.9028], ["O", 0.8898, 0.9923, 0.892], ["Ge", 0.2619, 0.821, 0.5137], ["O", 0.3155, 0.6795, 0.5125], ["O", 0.7262, 0.3513, 0.5966], ["O", 0.7645, 0.5907, 0.6273], ["O", 0.0655, 0.9432, 0.6412], ["Ge", 0.1309, 0.8627, 0.9103], ["Ge", 0.6849, 0.2081, 0.8247], ["Ge", 0.7543, 0.0503, 0.9046], ["O", 0.7423, 0.9636, 0.5412], ["O", 0.2578, 0.9634, 0.8328], ["O", 0.5751, 0.4561, 0.6618], ["Ge", 0.6675, 0.9775, 0.7273], ["O", 0.7955, 0.4915, 0.8443], ["O", 0.9514, 0.4398, 0.5999], ["O", 0.4358, 0.8773, 0.9722], ["O", 0.6947, 0.0133, 0.6753], ["O", 0.4406, 0.9199, 0.6438], ["O", 0.5117, 0.7841, 0.8959], ["O", 0.0998, 0.6494, 0.6969], ["Ge", 0.4861, 0.6923, 0.8037], ["O", 0.5843, 0.8052, 0.5794], ["O", 0.2738, 0.9358, 0.744], ["O", 0.063, 0.8602, 0.8604], ["Ge", 0.6889, 0.4266, 0.8757], ["O", 0.1967, 0.6, 0.8779], ["Ge", 0.6525, 0.59, 0.6644], ["O", 0.2365, 0.4886, 0.7965], ["O", 0.6129, 0.3375, 0.84], ["O", 0.8559, 0.0899, 0.6159], ["Ge", 0.9936, 0.2584, 0.6913], ["Ge", 0.7938, 0.7318, 0.7248], ["O", 0.4339, 0.414, 0.9754], ["O", 0.78, 0.0621, 0.751], ["O", 0.7695, 0.3167, 0.9021], ["O", 0.3963, 0.6346, 0.8441], ["O", 0.5332, 0.2326, 0.9339], ["O", 0.8876, 0.429, 0.4629], ["O", 0.3105, 0.8708, 0.4637], ["O", 0.0262, 0.7883, 0.9407], ["O", 0.6247, 0.2048, 0.6425], ["Ge", 0.4862, 0.7882, 0.6228], ["Ge", 0.9394, 0.9385, 0.8445], ["O", 0.6836, 0.6015, 0.462], ["O", 0.5198, 0.0082, 0.7362], ["O", 0.1414, 0.6071, 0.9691], ["Ge", 0.2882, 0.8665, 0.793], ["O", 0.8291, 0.2274, 0.8081], ["O", 0.6696, 0.0998, 0.8638], ["O", 0.9649, 0.5371, 0.9074], ["O", 0.0641, 0.1882, 0.65], ["O", 0.3672, 0.0878, 0.491], ["Ge", 0.5606, 0.3987, 0.5237], ["O", 0.4344, 0.0242, 0.8989], ["Ge", 0.0466, 0.6575, 0.5039], ["O", 0.0879, 0.5528, 0.5403], ["O", 0.5951, 0.6336, 0.98], ["O", 0.1398, 0.2555, 0.5064], ["Ge", 0.7639, 0.1409, 0.6549], ["O", 0.784, 0.5543, 0.5452], ["Ge", 0.3722, 0.0506, 0.7318], ["Ge", 0.1491, 0.5111, 0.6838], ["Ge", 0.1545, 0.251, 0.9213], ["Ge", 0.1135, 0.5434, 0.9195], ["Ge", 0.8063, 0.4831, 0.5922], ["O", 0.8561, 0.697, 0.7733], ["O", 0.0962, 0.0526, 0.4733], ["O", 0.6328, 0.6922, 0.8183], ["Ge", 0.5937, 0.9244, 0.5465], ["O", 0.2018, 0.7379, 0.7962], ["O", 0.6983, 0.382, 0.4996], ["O", 0.1767, 0.4065, 0.933], ["O", 0.5413, 0.467, 0.5735], ["O", 0.2972, 0.2003, 0.9338], ["O", 0.864, 0.9247, 0.4651], ["Ge", 0.9006, 0.1284, 0.7739], ["O", 0.4448, 0.6092, 0.7603], ["O", 0.1705, 0.9945, 0.9334], ["O", 0.0571, 0.0771, 0.5666], ["O", 0.1161, 0.2299, 0.8697], ["O", 0.2838, 0.474, 0.709], ["O", 0.4377, 0.3718, 0.7722], ["O", 0.1062, 0.8004, 0.5077], ["Ge", 0.0451, 0.1397, 0.5177], ["Ge", 0.7939, 0.5252, 0.4925], ["Ge", 0.5857, 0.3565, 0.6208], ["O", 0.8091, 0.907, 0.8172], ["O", 0.8956, 0.6608, 0.4879], ["O", 0.38, 0.225, 0.8514], ["Ge", 0.5079, 0.9125, 0.9245], ["O", 0.5693, 0.7177, 0.6617], ["O", 0.4428, 0.2873, 0.6175], ["Ge", 0.7885, 0.0346, 0.4961], ["O", 0.5342, 0.9002, 0.4978], ["O", 0.4796, 0.27, 0.5322], ["O", 0.58, 0.5194, 0.8953], ["O", 0.4771, 0.4926, 0.4922], ["Ge", 0.1721, 0.6066, 0.8224], ["O", 0.2731, 0.8009, 0.9059], ["O", 0.8618, 0.3516, 0.9858], ["O", 0.0646, 0.2008, 0.9603], ["O", 0.8044, 0.1329, 0.9469], ["O", 0.2946, 0.9191, 0.5532], ["O", 0.6823, 0.832, 0.7432], ["O", 0.9989, 0.0495, 0.8093], ["O", 0.4394, 0.8363, 0.7971], ["O", 0.3293, 0.1495, 0.7763], ["In", 0.1939, 0.1244, 0.8273], ["O", 0.8921, 0.1509, 0.5055], ["Ge", 0.7462, 0.2861, 0.9555], ["O", 0.0081, 0.1879, 0.7415], ["Ge", 0.0116, 0.0681, 0.6192], ["O", 0.3763, 0.6929, 0.6069], ["Ge", 0.9132, 0.5803, 0.8579], ["O", 0.6629, 0.4264, 0.961], ["O", 0.8494, 0.7201, 0.8597], ["O", 0.658, 0.9579, 0.9354], ["Ge", 0.7714, 0.7554, 0.8134], ["In", 0.0251, 0.7753, 0.6582], ["O", 0.013, 0.6911, 0.6027], ["O", 0.2886, 0.4226, 0.5591], ["Ge", 0.346, 0.4901, 0.7579], ["Ge", 0.4399, 0.2422, 0.7996], ["O", 0.8744, 0.8101, 0.6902], ["Ge", 0.3659, 0.0533, 0.5435], ["In", 0.3806, 0.5773, 0.5597], ["Ge", 0.5304, 0.5194, 0.948], ["O", 0.1104, 0.6011, 0.4568], ["O", 0.7243, 0.5991, 0.712], ["O", 0.8381, 0.2467, 0.685], ["O", 0.1717, 0.502, 0.6292], ["Ge", 0.0609, 0.5498, 0.5948], ["O", 0.661, 0.2099, 0.9967], ["O", 0.3569, 0.1328, 0.688], ["Ge", 0.3798, 0.6959, 0.8939], ["In", 0.4688, 0.0956, 0.6395], ["O", 0.5065, 0.0426, 0.5687]]}, "structure_after_r2scan": {"lattice_angstrom": [[11.355, 0.0, 0.0], [0.0, 11.355, 0.0], [0.0, 0.0, 32.244]], "sites_fractional": [["Ga", 0.9907, 0.9835, 0.4339], ["In", 0.22, 0.1914, 0.4544], ["Ga", 0.997, 0.4952, 0.4282], ["In", 0.2417, 0.7112, 0.4335], ["Ga", 0.4419, 0.9764, 0.4534], ["In", 0.7638, 0.262, 0.4476], ["Ga", 0.5367, 0.5229, 0.4412], ["In", 0.7683, 0.7577, 0.4394], ["P", 0.121, 0.3544, 0.3994], ["P", 0.3754, 0.12, 0.4006], ["P", 0.1084, 0.8561, 0.3938], ["P", 0.4016, 0.6164, 0.395], ["P", 0.6149, 0.3664, 0.3996], ["P", 0.8878, 0.1328, 0.3963], ["P", 0.6041, 0.8739, 0.4025], ["P", 0.8828, 0.6286, 0.3894], ["Ga", 0.002, 0.2495, 0.3514], ["In", 0.2459, 0.9958, 0.3536], ["Ga", 0.9966, 0.7479, 0.3476], ["In", 0.2485, 0.4897, 0.354], ["Ga", 0.495, 0.246, 0.3544], ["In", 0.7433, 0.9989, 0.3563], ["Ga", 0.5069, 0.7549, 0.3526], ["In", 0.7423, 0.4932, 0.3521], ["P", 0.1144, 0.125, 0.3081], ["P", 0.3856, 0.375, 0.3081], ["P", 0.1144, 0.625, 0.3081], ["P", 0.3856, 0.875, 0.3081], ["P", 0.6144, 0.125, 0.3081], ["P", 0.8856, 0.375, 0.3081], ["P", 0.6144, 0.625, 0.3081], ["P", 0.8856, 0.875, 0.3081], ["Ga", 0.0, 0.0, 0.2641], ["In", 0.25, 0.25, 0.2641], ["Ga", 0.0, 0.5, 0.2641], ["In", 0.25, 0.75, 0.2641], ["Ga", 0.5, 0.0, 0.2641], ["In", 0.75, 0.25, 0.2641], ["Ga", 0.5, 0.5, 0.2641], ["In", 0.75, 0.75, 0.2641], ["P", 0.1144, 0.375, 0.2201], ["P", 0.3856, 0.125, 0.2201], ["P", 0.1144, 0.875, 0.2201], ["P", 0.3856, 0.625, 0.2201], ["P", 0.6144, 0.375, 0.2201], ["P", 0.8856, 0.125, 0.2201], ["P", 0.6144, 0.875, 0.2201], ["P", 0.8856, 0.625, 0.2201], ["Ga", 0.0, 0.25, 0.1761], ["In", 0.25, 0.0, 0.1761], ["Ga", 0.0, 0.75, 0.1761], ["In", 0.25, 0.5, 0.1761], ["Ga", 0.5, 0.25, 0.1761], ["In", 0.75, 0.0, 0.1761], ["Ga", 0.5, 0.75, 0.1761], ["In", 0.75, 0.5, 0.1761], ["P", 0.1144, 0.125, 0.1321], ["P", 0.3856, 0.375, 0.1321], ["P", 0.1144, 0.625, 0.1321], ["P", 0.3856, 0.875, 0.1321], ["P", 0.6144, 0.125, 0.1321], ["P", 0.8856, 0.375, 0.1321], ["P", 0.6144, 0.625, 0.1321], ["P", 0.8856, 0.875, 0.1321], ["Ga", 0.0033, 0.9941, 0.0878], ["In", 0.2525, 0.2475, 0.086], ["Ga", 0.0026, 0.5018, 0.0876], ["In", 0.2438, 0.759, 0.0873], ["Ga", 0.495, 0.0034, 0.0858], ["In", 0.7479, 0.2518, 0.089], ["Ga", 0.4935, 0.5078, 0.0911], ["In", 0.7561, 0.7497, 0.0874], ["P", 0.1201, 0.3821, 0.0434], ["P", 0.3778, 0.1257, 0.0339], ["P", 0.1198, 0.8827, 0.0368], ["P", 0.3783, 0.6286, 0.0462], ["P", 0.6031, 0.3813, 0.0524], ["P", 0.8867, 0.1185, 0.0474], ["P", 0.6197, 0.8781, 0.0444], ["P", 0.897, 0.6311, 0.0395], ["Ga", 0.9861, 0.2603, 0.0079], ["In", 0.216, 0.0339, 0.9835], ["Ga", 0.0364, 0.7304, 0.9941], ["In", 0.2692, 0.4938, 0.9963], ["Ga", 0.4994, 0.2652, 0.9958], ["In", 0.7268, 0.03, 0.0017], ["Ga", 0.5035, 0.7449, 0.0053], ["In", 0.7407, 0.5039, 0.0098], ["Ge", 0.352, 0.294, 0.5689], ["O", 0.6736, 0.1093, 0.4684], ["O", 0.2836, 0.1549, 0.5726], ["O", 0.0227, 0.3881, 0.6988], ["O", 0.5576, 0.156, 0.7895], ["O", 0.0029, 0.5577, 0.8226], ["O", 0.382, 0.5911, 0.9377], ["Ge", 0.4161, 0.1654, 0.9031], ["O", 0.8841, 0.9914, 0.8894], ["Ge", 0.2492, 0.8279, 0.5101], ["O", 0.3029, 0.6844, 0.5036], ["O", 0.7163, 0.341, 0.5969], ["O", 0.7547, 0.5772, 0.629], ["O", 0.0449, 0.9312, 0.6408], ["Ge", 0.1138, 0.8525, 0.9086], ["Ge", 0.671, 0.194, 0.8238], ["Ge", 0.7473, 0.0429, 0.904], ["O", 0.7321, 0.9589, 0.5389], ["O", 0.23, 0.946, 0.8338], ["O", 0.5637, 0.441, 0.662], ["Ge", 0.6472, 0.964, 0.7277], ["O", 0.7796, 0.4713, 0.8447], ["O", 0.941, 0.4314, 0.5952], ["O", 0.4406, 0.864, 0.9721], ["O", 0.6705, 0.0043, 0.6759], ["O", 0.4229, 0.9069, 0.6404], ["O", 0.4977, 0.7758, 0.8937], ["O", 0.0776, 0.6372, 0.6978], ["Ge", 0.4631, 0.6802, 0.8055], ["O", 0.579, 0.8026, 0.5782], ["O", 0.2536, 0.9228, 0.7447], ["O", 0.0397, 0.834, 0.8598], ["Ge", 0.6718, 0.4087, 0.8765], ["O", 0.1757, 0.5886, 0.8797], ["Ge", 0.6352, 0.5778, 0.6632], ["O", 0.2157, 0.4753, 0.7991], ["O", 0.5962, 0.3209, 0.8402], ["O", 0.8373, 0.074, 0.6164], ["Ge", 0.9738, 0.2455, 0.6912], ["Ge", 0.7717, 0.7192, 0.7268], ["O", 0.427, 0.4071, 0.9764], ["O", 0.7619, 0.0432, 0.752], ["O", 0.7561, 0.2991, 0.9015], ["O", 0.3735, 0.6245, 0.8462], ["O", 0.5222, 0.2288, 0.9329], ["O", 0.88, 0.4255, 0.4633], ["O", 0.2992, 0.8784, 0.4605], ["O", 0.0116, 0.7848, 0.9418], ["O", 0.6094, 0.1931, 0.6407], ["Ge", 0.4707, 0.7777, 0.6177], ["Ge", 0.9236, 0.9227, 0.8433], ["O", 0.6778, 0.5984, 0.4621], ["O", 0.5, 0.9922, 0.7382], ["O", 0.1285, 0.5999, 0.9699], ["Ge", 0.2657, 0.8525, 0.7935], ["O", 0.8139, 0.2149, 0.8061], ["O", 0.6591, 0.0868, 0.863], ["O", 0.946, 0.5232, 0.9099], ["O", 0.0438, 0.1776, 0.6495], ["O", 0.3585, 0.0895, 0.4902], ["Ge", 0.5538, 0.3927, 0.5244], ["O", 0.4272, 0.0128, 0.8989], ["Ge", 0.0398, 0.6557, 0.5044], ["O", 0.0924, 0.559, 0.5422], ["O", 0.592, 0.6237, 0.9793], ["O", 0.1267, 0.2526, 0.5064], ["Ge", 0.7455, 0.1283, 0.6548], ["O", 0.7654, 0.548, 0.5456], ["Ge", 0.3537, 0.0364, 0.7324], ["Ge", 0.1275, 0.4991, 0.6851], ["Ge", 0.1445, 0.2424, 0.9223], ["Ge", 0.0949, 0.5329, 0.9218], ["Ge", 0.7944, 0.474, 0.5918], ["O", 0.8314, 0.681, 0.7754], ["O", 0.0902, 0.0471, 0.4743], ["O", 0.6104, 0.6751, 0.8185], ["Ge", 0.5836, 0.9214, 0.545], ["O", 0.1818, 0.7221, 0.7959], ["O", 0.6885, 0.3765, 0.4989], ["O", 0.1581, 0.3952, 0.9344], ["O", 0.5306, 0.4567, 0.5744], ["O", 0.287, 0.1878, 0.9331], ["O", 0.8579, 0.9203, 0.4641], ["Ge", 0.8841, 0.1121, 0.7731], ["O", 0.4207, 0.5972, 0.7621], ["O", 0.1497, 0.993, 0.9251], ["O", 0.0409, 0.0698, 0.5665], ["O", 0.1016, 0.2215, 0.8713], ["O", 0.2605, 0.4616, 0.7112], ["O", 0.4165, 0.3596, 0.7733], ["O", 0.0941, 0.8012, 0.5074], ["Ge", 0.0351, 0.1351, 0.5178], ["Ge", 0.7858, 0.5207, 0.493], ["Ge", 0.5727, 0.3459, 0.6198], ["O", 0.7883, 0.8872, 0.8199], ["O", 0.8883, 0.655, 0.4901], ["O", 0.3658, 0.2089, 0.8516], ["Ge", 0.5031, 0.9012, 0.9246], ["O", 0.5453, 0.6994, 0.657], ["O", 0.4289, 0.2774, 0.6167], ["Ge", 0.7804, 0.0303, 0.4942], ["O", 0.5171, 0.8992, 0.4974], ["O", 0.4667, 0.2671, 0.5309], ["O", 0.5623, 0.5027, 0.8949], ["O", 0.4717, 0.4947, 0.4941], ["Ge", 0.1522, 0.5947, 0.8247], ["O", 0.2556, 0.7892, 0.9081], ["O", 0.8617, 0.3428, 0.9839], ["O", 0.0796, 0.1837, 0.9678], ["O", 0.8008, 0.1221, 0.9469], ["O", 0.284, 0.9181, 0.5513], ["O", 0.6579, 0.8182, 0.743], ["O", 0.9807, 0.0306, 0.8073], ["O", 0.4168, 0.8244, 0.7988], ["O", 0.3141, 0.1355, 0.7771], ["In", 0.1869, 0.1132, 0.8317], ["O", 0.8826, 0.1472, 0.5044], ["Ge", 0.7425, 0.2767, 0.9558], ["O", 0.99, 0.1712, 0.7401], ["Ge", 0.9937, 0.057, 0.6186], ["O", 0.3623, 0.6902, 0.5958], ["Ge", 0.8938, 0.5621, 0.8601], ["O", 0.6599, 0.4184, 0.9596], ["O", 0.8228, 0.6981, 0.8632], ["O", 0.6541, 0.9464, 0.9335], ["Ge", 0.7498, 0.7364, 0.8167], ["In", 0.0031, 0.7651, 0.6598], ["O", 0.9919, 0.6795, 0.6048], ["O", 0.2756, 0.4181, 0.5583], ["Ge", 0.3232, 0.4775, 0.76], ["Ge", 0.4256, 0.2289, 0.7997], ["O", 0.8566, 0.7996, 0.6939], ["Ge", 0.3576, 0.0515, 0.5421], ["In", 0.3662, 0.5715, 0.5496], ["Ge", 0.5225, 0.5098, 0.9484], ["O", 0.1022, 0.596, 0.4578], ["O", 0.7003, 0.5901, 0.7119], ["O", 0.8184, 0.233, 0.6855], ["O", 0.1554, 0.4909, 0.6309], ["Ge", 0.05, 0.543, 0.5951], ["O", 0.6532, 0.2006, 0.995], ["O", 0.3418, 0.1163, 0.6879], ["Ge", 0.3663, 0.6894, 0.8958], ["In", 0.4545, 0.083, 0.6391], ["O", 0.4967, 0.0392, 0.5683]]}, "definitions": "The barrier for holes is the channel's valence edge less the insulator's, and that for electrons is the insulator's conduction edge less the channel's. By our own rule, the glass's valence edge passes over one filled level for every 20 anions, which in oxides usually puts it 0.2 to 0.7 eV under the highest, and with nitrogen can put it further. Its conduction edge passes over up to as many empty levels that are spread over fewer than ten atoms.", "run_times": ["r²SCAN and HSE06 on the channel's crystal in our DFT code (8 atoms): 85 s on 16 vCPUs (Intel Xeon).", "melt, quench and vibrations of the glass with PET-MAD, 6 runs (115 atoms): 875 to 4,370 s each on 4 vCPUs (AMD EPYC, Intel Xeon).", "r²SCAN relaxation of the glass in our DFT code, 6 runs (115 atoms): 143 to 921 s each on 16 vCPUs (AMD EPYC, Intel Xeon).", "levels of the glass in our DFT code, once with HSE06 and twice with dielectric-dependent PBE0, 6 runs (115 atoms): 534 to 955 s each on 16 vCPUs (AMD EPYC, Intel Xeon).", "melt and quench of the insulator on the channel with PET-MAD, 10 runs (233 atoms): 832 to 1,341 s each on 16 vCPUs (AMD EPYC, Intel Xeon).", "r²SCAN relaxation of the stack in our DFT code, 10 runs (233 atoms): 201 to 411 s each on 16 vCPUs (AMD EPYC, Intel Xeon)."]}